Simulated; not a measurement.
{"formula": "Tl2MnGaSe4", "space_group": "I-4", "property": "band gap", "method": {"name": "HSE06, without phonons or spin–orbit coupling, but for the values that name the coupling", "program": "dft", "known_error": "In our tests on 44 magnetic insulators of 3d metals, HSE06 missed the measured gap, mostly an edge of absorption, by 0.7 eV on average, and was usually too wide."}, "notes": ["Whether the gap is direct is judged in the zone of the magnetic cell, which is 4 times as large as the crystal's primitive cell and folds its bands.", "HSE06 can hold up moments and open a false gap in a compound that is really a metal, as many with one d electron or a mixed valence are.", "That is with the moments along c, and is only an estimate, since a magnet's band edges may be other states in the two methods.", "The remaining notes are on the crystal's structure and ground state.", "r²SCAN+rVV10 can choose the wrong magnetic order, or give one to a crystal that really has none."], "caution": "The crystal's structure or ground state is in some doubt; see the notes after the results.", "structure": {"cell": {"a": 7.388, "c": 7.801}, "sites": [["Tl", "2a", 0, 0, 0], ["Tl", "2c", 0, 0.5, 0.25], ["Mn", "2b", 0, 0, 0.5], ["Ga", "2d", 0, 0.5, 0.75], ["Se", "8g", 0.1625, 0.2617, 0.6045]], "relaxed_in": "r²SCAN+rVV10", "starting_structure": "a calculated one from the Alexandria database"}, "values": {"band_gap_eV": 0.65, "gap_type": "indirect", "least_direct_gap_eV": 0.77, "band_gap_with_spin_orbit_eV": 0.63}, "ground_state": {"method": "r²SCAN+rVV10", "program": "dft", "energy_above_hull_meV_per_atom": 71, "band_gap_eV": 0.52, "band_gap_with_spin_orbit_eV": 0.5, "magnetic_order": "antiferromagnetic", "kind_of_order_is_decided_in_this_method": false}, "notes_on_the_results": {"notes": ["The gap with spin–orbit coupling is HSE06's, less the 0.02 eV that the coupling takes from the gap in r²SCAN+rVV10 on this structure.", "The coupling changes the ground state's gap by at most a third, and on average narrows its direct gaps by under a third of the least one, so the bands are taken not to be inverted by it.", "The remaining notes are on the crystal's structure and ground state.", "The magnetic order is undecided, since the lowest states are too close to rank with confidence.", "The gap depends on the order: in r²SCAN+rVV10 and on the same k-points, another state, with a net moment of 4.0 μB per formula unit, has a gap that is 0.15 eV narrower.", "In its magnetic order, a distortion strains the crystal by up to 0.2% and shifts atoms by up to 0.05 Å, which is averaged out in the structure that is given.", "The ground state's band edges weren't searched for again with spin–orbit coupling, so its gap with that may be too wide."]}, "run_times": {"this_property": ["HSE06 single point with band energies, 2 runs (32 atoms, 8 k-points, bands at 12 k-points, spin-polarised): 2.8 to 4.9 min each on 32 vCPUs.", "PBEsol+U single point, 2 runs (32 atoms, 4 k-points, spin-polarised): 11 to 14 s each on 4 vCPUs (AMD EPYC).", "PBEsol+U search for the lowest filling of the orbitals (32 atoms, 4 k-points, spin-polarised, light settings): 81 s on 4 vCPUs (AMD EPYC).", "Together these used 4.2 vCPU-hours."]}}